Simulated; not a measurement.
{"formula": "FrCuBr2", "space_group": "P4_2/m", "property": "refractive index and optical absorption", "method": {"name": "r²SCAN+rVV10 by independent particles, moved to HSE06's gap, without excitons, local fields, phonons or spin–orbit coupling", "program": "dft", "known_error": "In our tests on 54 crystals with direct gaps over 1.2 eV, it missed the refractive index measured below the gap by 3% on average, while Abbe numbers were about a quarter too high, and absorption near the edge was often only half the measured."}, "notes": ["The onsets share the error of HSE06's gap. In our tests on 80 compounds of Cu or Ag, HSE06 missed the measured gap by 0.35 eV on average, and was usually too narrow.", "The remaining notes are on the crystal's structure and ground state.", "Nearly all the compounds of Fr from which the hull is built are copies of like elements' compounds, so a missing competing phase is likelier than usual.", "r²SCAN binds monovalent Cu in halides too weakly against divalent Cu and the metal, by 0.3 to 0.5 eV for each Cu atom in our tests against measurement. So it makes the real CuCl, CuBr and CuI unstable, and halides with less Cu too stable.", "r²SCAN+rVV10 puts Cu's and Ag's filled d levels too high, so such a compound's gap is typically 1 to 2 eV too narrow, and can close."], "caution": "The crystal's structure or ground state is in some doubt; see the notes after the results.", "values": {"refractive_index_at_long_wavelengths": 1.65, "electronic_permittivity": 2.71, "refractive_index_at_589_nm": 1.68, "refractive_index_at_589_nm_by_polarisation": {"across c": 1.68, "along c": 1.69}, "birefringence_at_long_wavelengths": 0.007, "birefringence_at_589_nm": 0.007, "abbe_number": 26, "onset_of_direct_absorption_at_1_per_μm_eV": 3.68, "onset_above_band_gap_eV": 0.38, "onset_of_direct_absorption_at_10_per_μm_eV": 4.91, "direct_absorption_at_589_nm_per_μm": 0, "efficiency_of_an_ideal_solar_cell_0.5_μm_thick_by_direct_absorption_percent": 1.2}, "structure": {"cell": {"a": 8.196, "c": 5.35}, "sites": [["Fr", "2c", 0, 0.5, 0], ["Cu", "2e", 0, 0, 0.25], ["Br", "4j", 0.2259, 0.1205, 0]], "relaxed_in": "r²SCAN+rVV10", "starting_structure": "a guess, made by putting other elements into another crystal's structure, with its cell estimated from like compounds, by learned potentials and a fit to DFT's volumes"}, "ground_state": {"method": "r²SCAN+rVV10", "program": "dft", "energy_above_hull_meV_per_atom": 75, "magnetic_order": "none"}, "notes_on_the_results": {"notes": ["Every transition is moved up by 1.26 eV, which makes the least direct gap 3.31 eV, as in HSE06. That is also its band gap.", "The transition across r²SCAN+rVV10's least direct gap, at Γ, is weak: its Kane energy 2|p|²/m is 0.26 eV, as a mean over polarisations (0.00 across c and 0.79 along c). That is summed over the 2 transitions within about 0.03 eV of the lowest. The first transition at that point whose mean Kane energy is 1 eV or more lies 2.78 eV higher.", "Direct absorption that is under 1 per μm, but can still matter in a thick piece, begins at the least direct gap of 3.31 eV.", "Some polarisation reaches 1 per μm at 3.34 eV, and at 3.71 eV all of them do, a spread of 0.36 eV. By axis, it is first reached at 3.71 eV across c and 3.34 eV along c.", "Up to 10 eV, the mean ε₂, smoothed by 0.1 eV, has peaks of 0.89 at 5.0 eV, 0.87 at 5.7 eV and 3.7 at 9.4 eV.", "The remaining notes are on the crystal's structure and ground state.", "Another structure of this formula, one built by analogy in space group Cmcm, lies 44 meV per atom below the crystal."]}, "run_times": {"this_property": ["HSE06 single point with band energies (8 atoms, 45 k-points, bands at 6 k-points): 14 s on 32 vCPUs (Intel Xeon).", "r²SCAN+rVV10 single point with independent-particle optics, 2 runs (8 atoms, 48 k-points): 52 s (1 k-point for the optics, 19 empty bands) and 6.0 min (60 empty bands, k·p interpolation between the k-points) on 4 vCPUs (Intel Xeon).", "Together these used 35 vCPU-minutes."]}}